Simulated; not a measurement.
{"formula": "RhPtIn4", "space_group": "P4/mmm", "property": "orbital make-up of the electronic states", "method": {"name": "r²SCAN, with Löwdin's projections of the states", "program": "our DFT code", "known_error": "In our tests on 61 crystals, our DFT code and VASP agreed within 0.05 eV on a centre and 1 point on a share nine times in ten, but another choice of orbitals often changes a share by 10 to 60% of itself, and typically moves a centre by 0.1 eV, or by 0.3 for an early metal's d and 0.7 for a metal's p."}, "notes": ["Our DFT code projects the states on free atoms' orbitals, made orthogonal by Löwdin's method, and our own script averages over energy, so counts and shares are approximate.", "A shell's centre is the mean energy of the middle 80% of its filled states, over all its element's atoms, and its marks are the means around their 10% and 90% points. Its count includes its share of the bonds, so a formally empty shell has one too.", "Energies are from the Fermi level, and states are counted down to −12 eV, or −17 for In 5s and In 5p. A shell may have gaps between its marks, so its centre is a mean and needn't be a level. Weight in a distant band can pull a mark far out, and the centre too.", "Densities of states are of both spins, and are converged to about 5%, except beside narrow peaks and in dips. Those at the Fermi level are averaged over about 0.1 eV, so beside a steep edge they take in its tail.", "The rest of the states lies in shells that aren't named, such as most elements' outer s, or in no orbital, as between the atoms. Most metals' empty p shells aren't projected on, so their neighbours' counts and shares take in part of that weight.", "These states are calculated without spin–orbit coupling, which would split In 5p and Pt 5d."], "values": {"filled_shells": {"Rh 4d": {"electrons_per_atom": 8.5, "centre_eV": -2.24, "lower_mark_eV": -3.9, "upper_mark_eV": -1.0}, "Pt 5d": {"electrons_per_atom": 9.1, "centre_eV": -3.46, "lower_mark_eV": -5.0, "upper_mark_eV": -2.1}, "In 5s": {"electrons_per_atom": 1.1, "centre_eV": -5.89, "lower_mark_eV": -8.5, "upper_mark_eV": -2.0}, "In 5p": {"electrons_per_atom": 1.9, "centre_eV": -3.44, "lower_mark_eV": -7.4, "upper_mark_eV": -0.5}}, "states_at_the_fermi_level_per_eV_per_atom": 0.41, "mean_states_per_eV_per_atom_in_ranges_from_the_fermi_level": {"−1.5 to 0 eV": 0.46, "−0.3 to 0 eV": 0.46, "0 to 0.3 eV": 0.4, "0 to 1.5 eV": 0.36}, "shares_at_the_fermi_level_percent": {"In 5p": 54, "Rh 4d": 21, "In 5s": 10, "Pt 5d": 9, "the rest": 6}, "states_at_the_fermi_level_per_eV_per_atom_of_its_element": {"Rh 4d": 0.52, "Pt 5d": 0.21, "In 5s": 0.061, "In 5p": 0.33}}, "structure": {"cell": {"a": 4.483, "c": 6.41}, "sites": [["Rh", "1a", 0, 0, 0], ["Pt", "1d", 0.5, 0.5, 0.5], ["In", "4i", 0, 0.5, 0.2449]], "relaxed_in": "r²SCAN", "starting_structure": "a calculated one from the Alexandria database"}, "ground_state": {"method": "r²SCAN", "program": "our DFT code", "energy_above_hull_meV_per_atom": 22, "magnetic_order": "none"}, "notes_on_the_results": {"notes": ["Within 1.5 eV of the Fermi level the density of states, per eV and atom and averaged over about 0.1 eV, is highest (0.51) at −0.45 eV. Within 1.5 eV of the Fermi level it is lowest (0.31) at +1.40 eV."]}, "run_times": {"this_property": ["Our DFT code, r²SCAN single point with density of states (6 atoms, 384 k-points, 2,250-point k-mesh for the density of states): 31 s on 4 vCPUs (AMD EPYC)."]}}